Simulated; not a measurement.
{"formula": "BaNb2O6", "space_group": "C222_1", "property": "phonon spectrum", "method": {"name": "harmonic phonons by finite displacements in r²SCAN", "program": "The DFT code for the forces and phonopy 4.13 for the interpolation, with our own scripts for the force constants and sums", "known_error": "In our tests of r²SCAN on insulators without moments, the highest optical frequency at Γ, without any longitudinal shift, was typically 1.3% from the measured one (91 crystals) and the entropy at 298 K 1.2% (62), with nine in ten within about 6 and 4%, but one soft polar mode was 30% too low."}, "notes": ["The force constants are from frozen waves at 6 distinct wavevectors, on a superlattice that is at least 14 Å across.", "The LO–TO splitting is from Born charges and ε∞ found by perturbation theory with r²SCAN.", "The optical frequencies at Γ are without the shift of the longitudinal modes.", "The sums over the modes are given whether or not the crystal survives to each temperature, and leave out anharmonicity and thermal expansion.", "An instability between the calculated wavevectors could be missed, as could a weak one to a uniform strain.", "The Debye temperature is that of a Debye spectrum with the same mean frequency, and can lie far from the usual one, which rests on the sound waves.", "The dispersion's lines are in the reciprocal axes of the conventional cell, and run from Γ up to the wave that doubles the primitive cell. A point with * is interpolated, which is least sure for the lowest branches, and can make a real mode imaginary. At ζ = 0 the longitudinal modes have their shift for that direction. Only the lowest and the highest modes are listed, and … stands for the rest.", "Wavevectors q are in the reciprocal axes of the conventional cell. After ≡ comes the shortest equivalent one.", "The remaining notes are on the crystal's structure and ground state.", "A real form can lie above another if it is made at high pressure or temperature. DFT can also misrank two forms, as r²SCAN puts rutile above anatase, and hcp Co above bcc.", "In a wide-gap oxide of Ti, V, Nb, Ta, Mo or W, the gap in r²SCAN is typically 0 to 15% below the measured edge of absorption, by our tests."], "structure": {"cell": {"a": 7.821, "b": 12.28, "c": 10.34}, "sites": [["Ba", "4b", 0, 0.0735, 0.25], ["Ba", "4b", 0, 0.6304, 0.25], ["Nb", "8c", 0.2284, 0.3617, 0.0722], ["Nb", "8c", 0.2318, 0.1431, 0.9228], ["O", "4a", 0.1979, 0, 0], ["O", "4a", 0.8089, 0, 0], ["O", "8c", -0.0003, 0.3799, 0.4649], ["O", "8c", -0.0021, 0.1589, 0.6146], ["O", "8c", 0.2197, 0.201, 0.3914], ["O", "8c", 0.2147, 0.4189, 0.25], ["O", "8c", 0.2191, 0.2035, 0.1078]], "relaxed_in": "r²SCAN", "starting_structure": "a measured one from the Crystallography Open Database"}, "values": {"has_imaginary_modes": false, "highest_frequency_cm-1": 902, "optical_frequencies_at_gamma_cm-1": [42, 62, 65, 67, 68, 70, 78, 78, 79, 85, 93, 95, 102, 108, 113, 117, 120, 125, 136, 151, 156, 156, 159, 163, 173, 176, 180, 182, 184, 189, 193, 210, 214, 220, 229, 232, 234, 239, 240, 243, 249, 262, 267, 275, 276, 276, 279, 282, 282, 289, 292, 303, 316, 317, 317, 318, 320, 326, 329, 338, 353, 361, 379, 383, 386, 389, 394, 397, 404, 411, 427, 435, 438, 439, 443, 455, 461, 468, 476, 476, 488, 501, 512, 547, 559, 561, 576, 578, 580, 589, 596, 598, 602, 606, 626, 647, 649, 671, 763, 811, 815, 859, 863, 898, 901], "highest_longitudinal_frequency_at_gamma_cm-1": 902, "frequencies_at_zone_boundary_cm-1": {"q = (0, 0, 1/2)": [35, 35, 49, 49, 66, 66, 70, 70, 81, 81, 84, 84, 89, 89, 97, 97, 113, 113, 113, 113, 120, 120, 145, 145, 160, 160, 175, 175, 182, 182, 195, 195, 202, 202, 217, 217, 221, 221, 230, 230, 241, 241, 250, 250, 264, 264, 274, 274, 282, 282, 284, 284, 291, 291, 310, 310, 314, 314, 321, 321, 328, 328, 356, 356, 362, 362, 385, 385, 398, 398, 413, 413, 426, 426, 441, 441, 455, 455, 460, 460, 462, 462, 482, 482, 527, 527, 539, 539, 584, 584, 587, 587, 597, 597, 604, 604, 629, 629, 662, 662, 763, 763, 812, 812, 861, 861, 900, 900], "q = (1, 0, 0) ≡ (0, 1, 0)": [48, 61, 63, 64, 65, 66, 69, 77, 79, 80, 81, 82, 95, 100, 105, 105, 106, 111, 117, 121, 128, 132, 132, 142, 153, 157, 158, 169, 174, 181, 190, 190, 197, 199, 206, 210, 218, 223, 227, 228, 229, 236, 247, 247, 250, 261, 261, 265, 267, 291, 291, 294, 295, 299, 304, 311, 314, 317, 332, 346, 353, 355, 355, 362, 362, 363, 372, 377, 390, 397, 407, 413, 418, 430, 434, 435, 443, 448, 451, 456, 462, 469, 470, 498, 501, 525, 550, 557, 562, 574, 578, 594, 600, 601, 604, 610, 636, 648, 656, 666, 730, 754, 836, 837, 877, 881, 882, 883], "q = (1/2, 1/2, 0)": [55, 59, 62, 65, 67, 69, 74, 75, 77, 81, 89, 92, 93, 96, 100, 105, 118, 119, 137, 140, 143, 144, 154, 154, 158, 166, 170, 172, 182, 185, 188, 190, 196, 200, 202, 210, 212, 220, 222, 230, 240, 240, 243, 246, 253, 256, 259, 261, 264, 267, 270, 280, 284, 289, 304, 308, 310, 320, 327, 343, 346, 354, 366, 369, 376, 382, 388, 388, 396, 397, 401, 402, 414, 423, 426, 437, 445, 448, 457, 459, 478, 483, 492, 496, 500, 502, 547, 552, 557, 566, 577, 581, 613, 619, 628, 630, 634, 645, 651, 652, 815, 821, 833, 834, 863, 865, 880, 883], "q = (1, 0, 1/2) ≡ (0, 1, 1/2)": [59, 59, 63, 63, 68, 68, 76, 76, 80, 80, 85, 85, 92, 92, 98, 98, 108, 108, 116, 116, 118, 118, 146, 146, 153, 153, 169, 169, 171, 171, 193, 193, 201, 201, 213, 213, 218, 218, 223, 223, 232, 232, 247, 247, 255, 255, 267, 267, 279, 279, 294, 294, 300, 300, 312, 312, 316, 316, 332, 332, 347, 347, 356, 356, 366, 366, 386, 386, 393, 393, 414, 414, 426, 426, 441, 441, 443, 443, 457, 457, 479, 479, 482, 482, 496, 496, 547, 547, 570, 570, 591, 591, 601, 601, 614, 614, 628, 628, 662, 662, 740, 740, 838, 838, 880, 880, 883, 883], "q = (1/2, 1/2, 1/2)": [59, 59, 64, 64, 69, 69, 72, 72, 89, 89, 90, 90, 94, 94, 100, 100, 125, 125, 135, 135, 145, 145, 149, 149, 162, 162, 166, 166, 177, 177, 189, 189, 193, 193, 210, 210, 223, 223, 227, 227, 239, 239, 249, 249, 254, 254, 258, 258, 269, 269, 276, 276, 287, 287, 306, 306, 313, 313, 331, 331, 355, 355, 372, 372, 379, 379, 386, 386, 398, 398, 412, 412, 418, 418, 435, 435, 451, 451, 459, 459, 466, 466, 480, 480, 520, 520, 530, 530, 579, 579, 587, 587, 616, 616, 618, 618, 642, 642, 650, 650, 818, 818, 833, 833, 865, 865, 880, 880]}, "dispersion_cm-1": {"(ζ, 0, 0)": {"ζ = 0": [0, 0, 0, 42, 62, 65, 67, 68, 70, 78, 79, 79, 85, 93, 95, 106, 108, "…", 837, 863, 869, 898, 901], "ζ = 1/2*": [49, 55, 60, 63, 65, 69, 71, 72, 77, 78, 88, 91, 100, 102, 110, "…", 843, 848, 875, 879, 882], "ζ = 1": [48, 61, 63, 64, 65, 66, 69, 77, 79, 80, 81, 82, 95, 100, 105, "…", 837, 877, 881, 882, 883]}, "(0, ζ, 0)": {"ζ = 0": [0, 0, 0, 42, 64, 65, 67, 68, 71, 78, 78, 79, 85, 95, 102, 108, 112, "…", 854, 859, 863, 898, 902], "ζ = 1/2*": [35, 40, 59, 61, 65, 69, 73, 74, 78, 79, 80, 82, 91, 94, 99, "…", 845, 865, 871, 893, 895], "ζ = 1": [48, 61, 63, 64, 65, 66, 69, 77, 79, 80, 81, 82, 95, 100, 105, "…", 837, 877, 881, 882, 883]}, "(0, 0, ζ)": {"ζ = 0": [0, 0, 0, 50, 62, 65, 68, 69, 70, 78, 78, 79, 85, 93, 102, 107, 112, "…", 815, 859, 863, 899, 901], "ζ = 1/4*": [21, 26, 42, 50, 65, 66, 68, 68, 71, 74, 80, 81, 89, 93, 100, 108, "…", 814, 859, 862, 899, 901], "ζ = 1/2": [35, 35, 49, 49, 66, 66, 70, 70, 81, 81, 84, 84, 89, 89, 97, 97, 113, 113, 113, 113, 120, 120, 145, 145, 160, 160, 175, 175, 182, 182, "…", 662, 662, 763, 763, 812, 812, 861, 861, 900, 900]}}, "density_of_states": {"bin_width_cm-1": 50, "percent_of_modes": [1, 12, 8, 9, 9, 10, 6, 8, 7, 6, 3, 5, 5, 2, 0, 1, 2, 4, 0]}, "mean_frequency_cm-1": 344, "mean_frequency_by_element_cm-1": {"Ba": 87, "Nb": 247, "O": 419}, "debye_temperature_of_the_mean_frequency_K": 660, "widest_gap_cm-1": 55, "branch_groups": [{"branches": 100, "range_cm-1": [0, 671], "kinetic_energy_percent": {"O": 64, "Nb": 24, "Ba": 12}}, {"branches": 8, "range_cm-1": [726, 902], "kinetic_energy_percent": {"O": 94}}], "zero_point_energy_meV_per_atom": 64.0, "vibrational_free_energy_meV_per_atom": {"50 K": 64, "100 K": 62, "200 K": 51, "298 K": 32, "600 K": -60, "1000 K": -239}, "vibrational_entropy_J_per_K_mol_atoms": {"50 K": 1.9, "100 K": 6.1, "200 K": 14.5, "298 K": 21.5, "600 K": 36.6, "1000 K": 48.7}, "isochoric_heat_capacity_J_per_K_mol_atoms": {"50 K": 3.7, "100 K": 8.7, "200 K": 15.7, "298 K": 19.3, "600 K": 23.2, "1000 K": 24.3}, "isochoric_specific_heat_at_298_K_J_per_g_K": 0.415, "mean_on_site_force_constant_N_per_m": {"Ba": 77, "Nb": 480, "O": 206}, "rms_displacement_along_one_axis_at_298_K_Å": {"Ba": 0.098, "Nb": 0.068, "O": 0.088}, "rms_displacement_along_one_axis_at_0_K_Å": {"Ba": 0.04, "Nb": 0.034, "O": 0.058}, "rms_displacement_by_axis_at_298_K_Å": {"Ba": {"a": 0.081, "b": 0.104, "c": 0.107}, "Nb": {"a": 0.065, "b": 0.067, "c": 0.073}, "O": {"a": 0.085, "b": 0.088, "c": 0.091}}}, "ground_state": {"method": "r²SCAN", "program": "dft", "energy_above_hull_meV_per_atom": 7, "magnetic_order": "none"}, "notes_on_the_results": {"notes": ["The zone's boundary is listed only where a wave doubles the cell. The softest mode there has 43% of its kinetic energy on Nb, 36% on Ba and 22% on O, and moves the atoms mostly along b.", "The remaining notes are on the crystal's structure and ground state.", "The crystal lies 7 meV per atom above another structure of this formula, a measured one (COD 1534920) in space group P2_1/c."]}, "run_times": {"this_property": ["r²SCAN single point, 250 runs: from 27 s (36 atoms, 4×4×4 k-mesh) to 90 s (72 atoms, 32 k-points) on 16 vCPUs (AMD EPYC), summing to 4.2 h.", "r²SCAN DFPT permittivity and Born charges with their ground state (36 atoms, 24 k-points, further k-points of its own for the field's response): 58 s on 16 vCPUs (AMD EPYC).", "phonopy, phonon spectrum and thermal properties from given force constants (36 atoms): 17 s on 4 vCPUs (Intel Xeon).", "phonopy, phonon density of states from given force constants (36 atoms): 3 s on 4 vCPUs (Intel Xeon).", "phonopy, phonon dispersion from given force constants (36 atoms): 2 s on 4 vCPUs (AMD EPYC).", "Together these used 67 vCPU-hours."]}}